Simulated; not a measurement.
{"property": "energy of a planar fault", "host": "Cu", "host_structure": "fcc", "fault": "intrinsic stacking fault on (1 1 1)", "condition": "−2% of biaxial strain", "series": ["The intrinsic stacking fault on (1 1 1) in fcc Cu, by biaxial strain"], "definition": "The energy is the excess over the perfect crystal, for each unit of the fault's area. The strain lies in the fault's plane, and the crystal is free along the normal.", "method": "r²SCAN, with plane waves and PAW, in a periodic cell of 11 atoms with no vacuum, and one fault in its 23 Å. The stacking defines the structure, so none was searched for. The atoms and the cell relaxed along the normal, keeping the threefold symmetry. The plane waves faded out smoothly about a cutoff of 450 eV, with Gaussian smearing of 0.2 eV, and energies are taken to zero width. It was relaxed on 25×25×3 k-points, and its energy is on 45×45×5. The DFT code's search for lower electronic states ran on each final structure, and included magnetic ones. PBEsol, RPBE and LDA repeated it as single points on r²SCAN's structures, at 360, 360 and 360 eV. The structures were scaled by 0.997 for PBEsol, 1.027 for RPBE and 0.984 for LDA, which brings the pure host to that functional's own volume. There is no spin–orbit coupling, and no vibration or temperature. Neighbours are listed out to 3.08 Å, or to 1.22 times the nearest one's distance if that is more.", "known_errors": "Against measured intrinsic faults in eight fcc metals, three of them from compilations, the median error was 7% (11 mJ/m²) in r²SCAN, 9% in PBEsol and 21% in RPBE. Other stackings weren't checked, nor any hcp metal but Co. Cells half as long again moved 14 faults' energies by 1.2 mJ/m² (0.5%) on average, and at most by 9 (2.5%). A metal's expansion is an estimate, corrected by the finer mesh's stress and a guessed stiffness, and can differ by 0.05 Å from its relaxed structure's. The effect of strain or of carriers hasn't been checked against measurements.", "fault_energy_mJ_per_m2": {"r2SCAN": 43.8, "PBEsol": 39.6, "RPBE": 34.8, "LDA": 41.4}, "agreement": "The methods agree on the sign. They span 9, or 23% of their mean size.", "at_the_fault_r2SCAN": {"energy_for_each_cell_of_the_plane_meV": 14.5, "area_of_that_cell_ang2": 5.32, "on_the_coarser_mesh_mJ_per_m2": 41.2, "expansion_along_the_normal_ang": 0.01, "layers_by_cubic_or_hexagonal_stacking": "ccccchhcccc", "nearest_inequivalent_atoms": [{"element": "Cu", "height_ang": -5.24, "stacking": "cubic", "neighbours_ang": "6 Cu at 2.478, 6 Cu at 2.535", "bader_charge_e": 0.0}, {"element": "Cu", "height_ang": -3.15, "stacking": "cubic", "neighbours_ang": "6 Cu at 2.478, 6 Cu at 2.537", "bader_charge_e": 0.0}, {"element": "Cu", "height_ang": -1.05, "stacking": "hexagonal", "neighbours_ang": "6 Cu at 2.478, 3 Cu at 2.538, 3 Cu at 2.543", "bader_charge_e": 0.0}]}, "perfect_crystal_r2SCAN": {"space_group": "Fm-3m (225)", "unstrained_cell_to_which_the_indices_refer": {"a_ang": 3.576, "b_ang": 3.576, "c_ang": 3.576, "alpha": 90.0, "beta": 90.0, "gamma": 90.0}, "bulk_modulus_at_fixed_shape_and_sites_GPa": 162, "stress_xx_yy_zz_GPa_tension_positive": [-7.2, -7.2, 0.0], "atoms": [{"element": "Cu", "neighbours_ang": "6 Cu at 2.478, 6 Cu at 2.536", "bader_charge_e": 0.0}]}, "structure_r2SCAN": {"space_group": "P-3m1 (164)", "cell_ang": [[2.478, 0.0, 0.0], [1.239, 2.146, 0.0], [0.0, 0.0, 23.044]], "atoms_ang": ["Cu 0.000 0.000 -0.005", "Cu 2.478 1.431 2.089", "Cu 1.239 0.715 4.182", "Cu 0.000 0.000 6.276", "Cu 2.478 1.431 8.369", "Cu 1.239 0.715 10.466", "Cu 2.478 1.431 12.568", "Cu 1.239 0.715 14.664", "Cu 0.000 0.000 16.757", "Cu 2.478 1.431 18.851", "Cu 1.239 0.715 20.945"]}, "run_times": ["r²SCAN relaxation of the perfect crystal, in the DFT code (1 atoms): 12 s on 8 vCPUs (AMD EPYC).", "r²SCAN relaxation of a fault, with single points of it and of the perfect crystal, in the DFT code (11 atoms): 219 s on 16 vCPUs (AMD EPYC).", "PBEsol search for the perfect crystal's volume, in the DFT code (1 atoms): 4 s on 8 vCPUs (AMD EPYC).", "PBEsol single points on r²SCAN's structures, in the DFT code (11 atoms): 93 s on 16 vCPUs (AMD EPYC).", "RPBE search for the perfect crystal's volume, in the DFT code (1 atoms): 6 s on 8 vCPUs (AMD EPYC).", "RPBE single points on r²SCAN's structures, in the DFT code (11 atoms): 91 s on 16 vCPUs (AMD EPYC).", "LDA search for the perfect crystal's volume, in the DFT code (1 atoms): 4 s on 8 vCPUs (AMD EPYC).", "LDA single points on r²SCAN's structures, in the DFT code (11 atoms): 99 s on 16 vCPUs (AMD EPYC)."]}